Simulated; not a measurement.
{"formula": "V2O5", "space_group": "C2/m", "property": "point defect", "of": {"defect": "interstitial V"}, "method": {"name": "HSE06 supercell at one k-point, with the atoms held where r²SCAN+rVV10 left them after a search in PBEsol, and corrected for its size", "program": "VASP 6.6.1, with our DFT code for the band gap and the permittivities, and pydefect 0.10.1 for the correction", "known_error": "This sort of defect wasn't checked systematically, but donors' levels deeper than 0.1 eV were 0.3 eV from measured ones on average, and anion vacancies' 0.5 eV."}, "notes": ["Charges from +5 to +1 were calculated, in a supercell of 70 atoms whose images lie 10.4 Å apart. There, at one mean-value k-point, away from Γ, VASP relaxed 22 defect structures with PBEsol, and then, with r²SCAN+rVV10, the best at each charge that the defect held. A relaxation stops, often at its first step in the second functional, once it is predicted to gain under 4 meV more in the first or 8 meV in the second, and that gain is counted. One that runs out of steps may have up to 50 meV left. The size correction (after Kumagai and Oba) uses a static permittivity of 5 to 25 by axis.", "Only its likeliest places were calculated, so a lower one may have been missed. Only the nearest neighbours are listed, so longer bonds may be left out.", "In such a compound of V, HSE06's gap may be too wide as well as too narrow, and the levels' depths err with it.", "The remaining notes are on the crystal's structure and ground state.", "The gap in r²SCAN+rVV10 is typically 20 to 30% too narrow, by our tests."], "caution": "Some of these results are doubtful; see the notes after them.", "values": {"host_band_gap_eV": 3.14, "stable_charges": [5, 3, 2, 1, 0], "further_charges_may_be_stable": true, "transition_levels": [{"charges": "+5/+3", "above_valence_band_eV": 1.42, "below_conduction_band_eV": 1.71}, {"charges": "+3/+2", "above_valence_band_eV": 1.99, "below_conduction_band_eV": 1.15}, {"charges": "+2/+1", "above_valence_band_eV": 2.68, "below_conduction_band_eV": 0.46}, {"charges": "+1/0", "above_valence_band_eV": null, "below_conduction_band_eV": null}]}, "structure": {"cell": {"a": 11.509, "b": 3.539, "c": 4.241, "beta": 90.38}, "sites": [["V", "4i", 0.1483, 0, 0.1091], ["O", "2a", 0, 0, 0], ["O", "4i", 0.1467, 0, 0.4811], ["O", "4i", 0.3186, 0, 0.9988]], "relaxed_in": "r²SCAN+rVV10", "starting_structure": "a calculated one from the Materials Project"}, "ground_state": {"method": "r²SCAN+rVV10", "program": "our DFT code", "energy_above_hull_meV_per_atom": 15, "magnetic_order": "none"}, "notes_on_the_results": {"notes": ["VASP then ran HSE06 on five of the defect's structures and on the perfect cell, with the atoms held. Those are the states that were stable in r²SCAN or might become so, and the hybrid hasn't tested any other charge. The valence-band top is the perfect cell's highest level, moved by r²SCAN's step from its k-point to the true top, and the gap of 3.1 eV is HSE06's by our DFT code.", "As the Fermi level rises through the gap, the defect's charge goes from +5 to +3, then +2, then +1, then 0. (+5/+3) lies 1.42 eV above the valence-band top and 1.71 eV below the conduction-band bottom. It takes more than one electron at once (negative U), and there the charge +4 lies 0.41 eV higher. (+3/+2) lies 1.99 eV above the valence-band top and 1.15 eV below the conduction-band bottom. (+2/+1) lies 2.68 eV above the valence-band top and 0.46 eV below the conduction-band bottom. (+1/0) isn't settled: at a charge of 0, a further electron may well be held like the one before it, but this method can't show by how much. It isn't known whether the defect can turn negative.", "Counting from the valence-band top, the study from r²SCAN+rVV10's energies, in the same gap, has (+5/+3) at 1.75 eV; (+3/+2) at 1.97 eV; (+2/+1) not settled; (+1/0) not settled. Not all of that study's levels are settled.", "At a charge of +3, with two unpaired electrons and 80% of the atoms' spin on one V, it has 7 O at 2.01 to 2.19 Å. At a charge of +2, with three unpaired electrons and 72% of the atoms' spin on two V, it has 7 O at 2.03 to 2.18 Å. At a charge of +1, with four unpaired electrons and 71% of the atoms' spin on six V, it has 3 O at 1.60 to 1.94 Å, and one O atom has moved 1.5 Å towards it. At a charge of +5, it has 4 O at 1.64 to 1.96 Å, and 2 O atoms have moved 0.9 to 1.0 Å towards it.", "At a charge of +1, HSE06 leaves a force of 3.5 eV/Å, net of any in the perfect cell, on an atom, so that state might gain up to some tenths of an eV by relaxing.", "Where V has a partly filled d or f shell, its levels are less sure, since its structures and spins are r²SCAN's, and a hybrid too can misplace such a shell. At a charge of +5 the correction for the cell's size is 2.5 eV. It takes the charge as a point, and hasn't been tested here at so high a charge, so what rests on that state is less sure than usual.", "The remaining notes are on the crystal's structure and ground state.", "The crystal's relaxation began in space group P-1 with 14 atoms in the primitive cell, and ended within 0.03 Å of the higher symmetry of space group C2/m.", "The crystal lies 15 meV per atom above another structure of this formula, one from our own calculations in space group P4/n."]}, "run_times": {"this_property": ["Our DFT code, r²SCAN single point, 2 runs (7 atoms): 4 s (120 k-points) and 8 s (480 k-points) on 4 vCPUs (AMD EPYC).", "Our DFT code, r²SCAN single point with band energies, 3 runs (7 atoms): from 4 s (192 k-points, bands at 4 k-points) to 7 s (120 k-points, bands at 165 k-points) on 4 vCPUs, summing to 16 s.", "Our DFT code, HSE06 single point with band energies (7 atoms, 120 k-points, bands at 3 k-points): 30 s on 16 vCPUs (AMD EPYC).", "Our DFT code, r²SCAN DFPT Γ-point phonons, permittivity and Born charges with their ground state (7 atoms, 200 k-points, further k-points of its own for the field's response): 40 s on 4 vCPUs (Intel Xeon 6975P-C).", "pydefect, finite-size charge corrections, 32 runs: 2 to 3 s each on 4 vCPUs (AMD EPYC), summing to 80 s.", "Its runs, timed or not, include those on the perfect crystal, and the semilocal search for the defect's structures."]}}